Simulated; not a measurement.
{"title": "Dissociative adsorption, on Ru(0001), with a quarter layer of O in hcp hollows (2×2): SiMe₃(NMe₂) dissociates at its bond to NMe₂", "sort": "dissociative adsorption", "process": "Steps of this sort occur in an inhibitor's adsorption for area-selective deposition. These molecules and this surface are one of many combinations that were calculated for comparison, and need not be a working process.", "equation": "SiMe₃(NMe₂) → SiMe₃* + NMe₂*", "notation": "A star marks what is bound to the surface. Me is methyl and NMe₂ is dimethylamido.", "surface": "Ru(0001), with a quarter layer of O in hcp hollows (2×2)", "molecules": ["SiMe₃(NMe₂), (dimethylamino)trimethylsilane (DMATMS)"], "series": [{"series": "on several surfaces: SiMe₃(NMe₂) dissociates at its bond to NMe₂", "what_changes": "the surface", "here": "Ru(0001), with a quarter layer of O in hcp hollows (2×2)"}], "method": {"slab": "The slab was cut from the bulk crystal, with 4 atomic layers. The lowest 2 are held at the bulk's places. The cell has r²SCAN+rVV10's own lattice constants. For this record DFT relaxed all but the 32 held atoms of the slab's 68 (Ru₆₄O₄), in a periodic cell of 10.79 by 10.79 Å at 120° (1.01 nm²) that is 25 Å high.", "dft": "Plane-wave PAW DFT in our DFT code, with a cutoff of 540 eV (around which the plane waves fade out), a 3×3 mesh of k-points shifted from Γ by 0.5 and 0.5 of a step, Gaussian smearing of 0.2 eV and a dipole correction. Each gas is one molecule in a box, at the same cutoff. Structures were converged on r²SCAN+rVV10's own forces, to 0.03 eV/Å unless a doubt says otherwise, by our optimiser, in which a learned potential only chooses the next point. Each energy is then a single point with a search for lower electronic states, magnetic ones included. The values in rev-vdW-DF2 and RPBE are such single points on r²SCAN+rVV10's structures, and not those methods' own minima or saddles. RPBE has no dispersion term, so can put a state that dispersion binds, as it does a large adsorbed molecule, far too high.", "search": "Paths were searched with the potential PET-MAD (PET-MAD-S 1.6, learned from r²SCAN without spin), with D3(BJ) added. From 9 choices of reacting atoms it relaxed 200 poses with the bonds half made, tried to climb from 32 of them to saddles, and drove the bonds from 20 other starts, and found 28 paths, repeats included. The choices were of these sorts: with the molecule's Si brought to an O atom bonded to three Ru, and its N to a Ru atom bonded to nine Ru; with the molecule's Si brought to an O atom bonded to three Ru, and its N to a Ru atom bonded to one O and nine Ru; over one Ru atom; with the molecule's Si brought to a Ru atom bonded to one O and nine Ru, and its N to a Ru atom bonded to nine Ru; with the molecule's Si brought to a Ru atom bonded to nine Ru, and its N to a Ru atom bonded to one O and nine Ru; with the molecule's Si brought to a Ru atom bonded to one O and nine Ru, and its N to a Ru atom bonded to one O and nine Ru; with only the ligand brought to a Ru atom bonded to nine Ru. A second learned potential made 162 further searches for saddles and relaxed 200 poses of the adsorbed gas. The path that is given began as the second potential's proposal. 5 of the lowest paths were then tried in DFT. The record gives one that runs downhill from the gas if there is one, and otherwise the lowest, preferring those without side reactions. Each saddle has a negative curvature in DFT, and was followed down on both sides. A lower path, or another reaction altogether, may exist. Any barrier between the gas and the path's start wasn't searched for in DFT.", "zero_point_terms": "They are harmonic, from the vibrations of 8 atoms at and around the reacting bonds, with all the others held. Each is for r²SCAN+rVV10's own states, and needn't suit a method whose value is between others. None is given for a value whose free molecule isn't wholly among those atoms. ", "warnings": "The optimiser's points go through the program's interface for dynamics, which can warn of a trajectory's energy whenever the search jumps to an unrelated structure. A real change of electronic state at a given structure shows against its single point, and is then listed as a doubt."}, "known_errors": ["This sort of step missed our check against measurements. Against 10 barriers from the gas to the dissociation of H₂, CH₄ and NH₃ on elemental metals, derived from experiments, r²SCAN+rVV10 was off by 0.34 eV on average (55% of their mean size), and too low in 9. Of 24 differences over 0.3 eV between those cases, r²SCAN+rVV10 had the right sign in 24, and was off by 0.26 eV (35%) on average. Most of the references are for a rigid face, where ours relaxes. That of H₂ on Ru is on the way in from the gas, where ours is a later saddle. No precursor was checked.", "In 97 random steps of this kind, searched with one potential, a second search with twice the tries found a path more than 0.1 eV lower, or one with no barrier, in 16, where barriers averaged 0.9 eV. Three slower ones hadn't ended, and neither search can find a mechanism that wasn't among its routes.", "On our structures, mostly of non-metals, VASP's single points repeated 133 of r²SCAN+rVV10's barriers to 0.008 eV on average (1% of their mean size), and 159 reaction energies to 0.012 eV (1%). A finer k-mesh moved such values by under 0.01 eV on average (under 1%), and by 0.17 eV at most.", "Energies are electronic ones, extrapolated to no smearing, with no zero-point, thermal or entropy terms and no spin–orbit coupling. They hold for this slab and coverage, and the slab's size wasn't varied for this case."], "doubts": ["Some of these results are doubtful; see the notes after them."], "reacting_bonds": {"site_and_mechanism": "over one Ru atom", "bonds_to_break": ["Si69–N83"], "pairs_that_the_search_drew_together": ["Si69–Ru52", "N83–Ru52"]}, "outcome": "One saddle was found on the path.", "values": [{"quantity": "barrier", "definition": "The energy of the saddle less that of the adsorbed complex. The path itself starts 0.59 eV above the latter, and no barrier between those two was calculated.", "eV": {"r²SCAN+rVV10": 0.59, "rev-vdW-DF2": 0.77, "RPBE": 1.67}, "agreement": "The slab's 2 methods with dispersion span 0.18 eV, or 31% of r²SCAN+rVV10's value.", "zero_point_term_to_add_eV": {"r²SCAN+rVV10": -0.04}}, {"quantity": "saddle's energy from the gas", "definition": "The energy of the saddle less that of the reactants apart. It's negative where the saddle lies below the gas's level.", "eV": {"r²SCAN+rVV10": -0.62, "rev-vdW-DF2": -0.25, "RPBE": 1.86}, "agreement": "The slab's 2 methods with dispersion agree on the sign, and span 0.37 eV, or 60% of r²SCAN+rVV10's value. RPBE, without dispersion, has the opposite sign to r²SCAN+rVV10."}, {"quantity": "reverse barrier", "definition": "The energy of the saddle less that of the path's end.", "eV": {"r²SCAN+rVV10": 1.23, "rev-vdW-DF2": 1.18, "RPBE": 1.24}, "agreement": "The slab's 2 methods with dispersion span 0.05 eV, or 4% of r²SCAN+rVV10's value.", "zero_point_term_to_add_eV": {"r²SCAN+rVV10": -0.03}}, {"quantity": "largest rise", "definition": "Each method's own largest rise from one state to a later one, between the reactants and the products, among the states that it calculated. In r²SCAN+rVV10 it's from the adsorbed complex to the saddle.", "eV": {"r²SCAN+rVV10": 0.59, "rev-vdW-DF2": 0.77, "RPBE": 1.86}, "agreement": "The slab's 2 methods with dispersion span 0.18 eV, or 31% of r²SCAN+rVV10's value.", "zero_point_term_to_add_eV": {"r²SCAN+rVV10": -0.04}}, {"quantity": "adsorption energy", "definition": "The energy of the adsorbed complex less that of the reactants apart. It's negative where the gas binds, before it reacts. Only places near the reacting sites were searched.", "eV": {"r²SCAN+rVV10": -1.21, "rev-vdW-DF2": -1.02, "RPBE": 0.19}, "agreement": "The slab's 2 methods with dispersion agree on the sign, and span 0.19 eV, or 16% of r²SCAN+rVV10's value. RPBE, without dispersion, has the opposite sign to r²SCAN+rVV10."}, {"quantity": "reaction energy", "definition": "The energy of the path's end less that of the reactants apart. It's negative where the step releases energy. The product is the minimum in which this path ends, and may not be the lowest.", "eV": {"r²SCAN+rVV10": -1.85, "rev-vdW-DF2": -1.43, "RPBE": 0.63}, "agreement": "The slab's 2 methods with dispersion agree on the sign, and span 0.42 eV, or 23% of r²SCAN+rVV10's value. RPBE, without dispersion, has the opposite sign to r²SCAN+rVV10."}, {"quantity": "reaction energy to the lowest product found", "definition": "The same equation's energy, to the lowest product of a separate search over sites and conformers, which a learned potential proposed and DFT relaxed. No path to that product was calculated. This case's series take this value. Its route or site, before it relaxed: with the molecule's Si brought to an O atom bonded to three Ru, and its N to a Ru atom bonded to nine Ru. In it O66 is bonded to Si69, Ru56, Ru52 and Ru51; Si69 is bonded to O66, C78, C70 and C74; N83 is bonded to C84, C82, Ru59 and Ru63.", "eV": {"r²SCAN+rVV10": -2.12, "rev-vdW-DF2": -1.83, "RPBE": 0.04}, "agreement": "The slab's 2 methods with dispersion agree on the sign, and span 0.29 eV, or 14% of r²SCAN+rVV10's value. RPBE, without dispersion, has the opposite sign to r²SCAN+rVV10."}], "notes": ["No rate is given, since the barrier or the vibrations that were calculated don't support one."], "states": {"about": "All of these are r²SCAN+rVV10's, unless a key names another method. An atom's number is its place in the cell, and a bonded neighbour is any atom within about 1.3 times the sum of the covalent radii, which at a saddle can be a mere contact. Energies count from the surface before the step, with any arriving gas far away. An imaginary wavenumber is from DFT's curvature along a direction that the optimiser's model gave, so its size is a lower limit. Where a molecule has no bound empty level, its LUMO is a state of its box. A d band's centre is taken from 10 eV below the Fermi level to 5 eV above. The dipole is the whole cell's, and is positive where its positive end is on top.", "in_order": [{"state": "the surface before the step", "is": "a minimum", "bonded_neighbours_Å": {"Ru52": "O66 2.00, 9 Ru at 2.54 to 2.86"}, "bader_charges_e": {"Ru52": 0.24}, "work_function_eV": 5.29, "d_band_centres_from_the_fermi_level_eV": {"Ru52": -1.88}, "dipole_e_Å": -0.09}, {"state": "the arriving gas", "is": "a molecule of SiC₅H₁₅N", "lengths_Å": {"Si69–N83": 1.73}, "bonded_neighbours_Å": {"Si69": "N83 1.73, C74 1.87, C70 1.87, C78 1.88", "N83": "C84 1.45, C82 1.45, Si69 1.73"}, "bader_charges_e": {"Si69": 3.02, "N83": -1.51}, "homo_lumo_gap_eV": {"r²SCAN+rVV10": 4.76}}, {"state": "the adsorbed complex", "is": "a minimum off the path, the lowest that was found with the gas whole, which may lie at another site", "energy_eV": -1.21, "lengths_Å": {"Si69–N83": 1.76, "H90–Ru64": 1.88, "C84–Ru64": 3.0}, "bonded_neighbours_Å": {"Ru64": "H90 1.88, 9 Ru at 2.56 to 2.71", "Si69": "N83 1.76, C74 1.86, C70 1.87, C78 1.87", "N83": "C84 1.40, C82 1.45, Si69 1.76", "C84": "H88 1.09, H89 1.09, H90 1.18, N83 1.40", "H90": "C84 1.18, Ru64 1.88"}, "bader_charges_e": {"Ru64": 0.0, "Si69": 3.01, "N83": -1.5, "C84": 0.47, "H90": -0.1, "sum over the atoms from the gas": 0.19}, "work_function_eV": 4.25, "dipole_e_Å": 0.49, "other_bonds_since_the_reactants": "Ru64–H90 formed"}, {"state": "the path's start", "is": "a minimum", "energy_eV": -0.62, "lengths_Å": {"Si69–N83": 2.06, "Si69–Ru52": 3.21, "N83–Ru52": 2.18}, "other_bonds_since_the_reactants": "O66–Si69 formed"}, {"state": "the saddle", "is": "a saddle", "energy_eV": -0.62, "lengths_Å": {"Si69–N83": 2.28, "Si69–Ru52": 3.25, "N83–Ru52": 2.14}, "imaginary_wavenumber_per_cm": 66, "bonded_neighbours_Å": {"Ru52": "N83 2.14, O66 2.14, 9 Ru at 2.55 to 2.94", "Si69": "O66 1.77, C78 1.88, C70 1.89, C74 1.91, N83 2.28", "N83": "C82 1.46, C84 1.46, Ru52 2.14, Si69 2.28"}, "bader_charges_e": {"Ru52": 0.37, "Si69": 2.99, "N83": -1.11, "sum over the atoms from the gas": 0.4}, "work_function_eV": 4.27, "dipole_e_Å": 0.48, "other_bonds_since_the_reactants": "O66–Si69 formed"}, {"state": "the path's end", "is": "a minimum", "energy_eV": -1.85, "lengths_Å": {"Si69–N83": 4.04, "Si69–Ru52": 3.81, "N83–Ru52": 2.1}, "bonded_neighbours_Å": {"Ru52": "N83 2.10, O66 2.27, 9 Ru at 2.56 to 2.84", "Si69": "O66 1.69, C78 1.86, C70 1.87, C74 1.87", "N83": "C82 1.46, C84 1.47, Ru49 2.09, Ru52 2.10"}, "bader_charges_e": {"Ru52": 0.31, "Si69": 3.03, "N83": -1.02, "sum over the atoms from the gas": 0.58}, "work_function_eV": 3.7, "dipole_e_Å": 0.8, "other_bonds_since_the_reactants": "Ru49–N83, Ru64–H86 and O66–Si69 formed"}]}, "structures": {"about": "Positions in Å of the reacting groups and the atoms that hold them, with the vacuum along +z. The slab is periodic in its plane, so two bonded atoms may be printed a cell apart. The minima and saddles are r²SCAN+rVV10's.", "the path's start": "Ru49 -3.99 10.13 12.32; Ru52 -2.74 7.91 12.56; Ru64 -5.40 7.80 12.29; O66 -2.64 6.11 13.64; Si69 -2.18 6.49 15.38; C70 -3.06 6.63 17.07; H71 -3.92 5.96 17.10; H72 -2.36 6.26 17.82; H73 -3.39 7.62 17.39; C74 -1.82 4.62 15.59; H75 -1.46 4.40 16.60; H76 -1.06 4.25 14.89; H77 -2.72 4.01 15.43; C78 -0.48 7.30 15.36; H79 0.32 6.56 15.30; H80 -0.30 7.92 16.24; H81 -0.35 8.00 14.50; C82 -4.62 7.91 14.89; N83 -3.18 8.15 14.69; C84 -2.81 9.42 15.33; H85 -4.87 6.86 14.74; H86 -5.26 8.56 14.24; H87 -4.94 8.19 15.90; H88 -1.79 9.69 15.08; H89 -2.89 9.32 16.42; H90 -3.47 10.23 15.02", "the saddle": "Ru49 -3.99 10.13 12.32; Ru52 -2.74 7.92 12.59; Ru64 -5.40 7.80 12.29; O66 -2.64 6.08 13.69; Si69 -2.13 6.35 15.36; C70 -3.19 6.44 16.92; H71 -4.09 5.82 16.81; H72 -2.61 5.99 17.72; H73 -3.51 7.43 17.24; C74 -1.59 4.53 15.58; H75 -1.23 4.36 16.60; H76 -0.78 4.24 14.90; H77 -2.42 3.84 15.41; C78 -0.51 7.31 15.41; H79 0.35 6.64 15.39; H80 -0.43 7.94 16.31; H81 -0.42 8.02 14.57; C82 -4.64 7.94 14.84; N83 -3.22 8.21 14.65; C84 -2.85 9.46 15.33; H85 -4.87 6.88 14.73; H86 -5.31 8.57 14.18; H87 -4.99 8.25 15.84; H88 -1.82 9.73 15.10; H89 -2.94 9.32 16.41; H90 -3.50 10.30 15.05", "the path's end": "Ru49 -3.96 10.08 12.44; Ru52 -2.69 7.86 12.56; Ru64 -5.39 7.78 12.26; O66 -2.69 6.01 13.86; Si69 -2.35 5.29 15.35; C70 -3.63 5.71 16.65; H71 -4.65 5.51 16.30; H72 -3.45 5.05 17.50; H73 -3.58 6.73 17.02; C74 -2.43 3.43 15.13; H75 -2.77 2.93 16.04; H76 -1.48 2.99 14.84; H77 -3.22 3.17 14.39; C78 -0.68 5.87 15.91; H79 0.12 5.44 15.30; H80 -0.50 5.58 16.95; H81 -0.59 6.96 15.84; C82 -4.69 8.40 14.79; N83 -3.51 8.97 14.14; C84 -2.64 9.51 15.19; H85 -4.48 7.45 15.26; H86 -5.59 8.26 14.12; H87 -5.09 9.10 15.52; H88 -1.71 9.89 14.78; H89 -2.41 8.72 15.92; H90 -3.16 10.33 15.71"}, "notes_on_the_results": {"doubts": ["The path's start lies 0.59 eV above the adsorbed complex. No path up to it was converged, so a higher saddle may lie there. Or a much easier way may start from that complex."]}, "run_times": ["search for the step's paths with the learned potential PET-MAD and D3(BJ) (90 atoms): 3,194 s on 16 vCPUs (AMD EPYC).", "first guesses at the step's saddles with the learned potential PET-MAD and D3(BJ) (90 atoms): 528 s on 16 vCPUs (AMD EPYC).", "searches for saddles and their ends with a learned potential, and not DFT, 3 runs (90 atoms): 36 to 317 s each on one shared H100.", "turning groups about their bonds, with no energies: 2 s on 4 vCPUs (Intel Xeon).", "relaxations with a learned potential, and not DFT, 2 runs (90 atoms): 34 to 39 s each on one shared H100.", "checks of the proposed structures with the learned potential PET-MAD and D3(BJ), 2 runs (90 atoms): 20 to 150 s each on 8 vCPUs (AMD EPYC).", "r²SCAN+rVV10 relaxation in our DFT code, with the learned potential PET-MAD choosing the steps, 9 runs (68 to 90 atoms): 155 to 699 s each on 16 vCPUs (AMD EPYC, Intel Xeon, Intel Xeon 6975P-C).", "r²SCAN+rVV10 single point in our DFT code, with a search for lower electronic states, 12 runs (68 to 90 atoms): 647 to 3,484 s each on 16 vCPUs (AMD EPYC, AMD EPYC 9755, Intel Xeon).", "r²SCAN+rVV10 relaxation of a molecule in our DFT code, with the learned potential PET-MAD choosing the steps (22 atoms): 37 s on 8 vCPUs (AMD EPYC).", "r²SCAN+rVV10 single point of a molecule in our DFT code, with a search for lower electronic states (22 atoms): 52 s on 8 vCPUs (AMD EPYC).", "r²SCAN+rVV10 search for saddles and their ends in our DFT code, with the learned potential PET-MAD choosing the steps (90 atoms): 4,671 s on 16 vCPUs (AMD EPYC).", "search for the lowest product with the learned potential PET-MAD and D3(BJ) (90 atoms): 529 s on 16 vCPUs (AMD EPYC).", "rev-vdW-DF2 single point in our DFT code, with a search for lower electronic states, 2 runs (68 to 90 atoms): 278 to 1,737 s each on 16 vCPUs (AMD EPYC, Intel Xeon).", "RPBE single point in our DFT code, with a search for lower electronic states, 2 runs (68 to 90 atoms): 308 to 359 s each on 16 vCPUs (AMD EPYC).", "rev-vdW-DF2 single point of a molecule in our DFT code, with a search for lower electronic states (22 atoms): 30 s on 8 vCPUs (AMD EPYC).", "RPBE single point of a molecule in our DFT code, with a search for lower electronic states (22 atoms): 18 s on 8 vCPUs (AMD EPYC).", "rev-vdW-DF2 single points on 3 structures in our DFT code, with a search for lower electronic states (90 atoms): 1,555 s on 16 vCPUs (AMD EPYC).", "RPBE single points on 3 structures in our DFT code, with a search for lower electronic states (90 atoms): 1,468 s on 16 vCPUs (Intel Xeon 6975P-C).", "r²SCAN+rVV10 force constants by finite differences in our DFT code, 4 runs (68 to 90 atoms): 581 to 5,070 s each on 16 vCPUs (AMD EPYC, Intel Xeon).", "r²SCAN+rVV10 force constants by finite differences in our DFT code (22 atoms): 278 s on 8 vCPUs (AMD EPYC)."]}